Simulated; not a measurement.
{"formula": "PbThF6", "space_group": "P2/c", "property": "electric field gradients and quadrupole couplings", "method": {"name": "r²SCAN+rVV10", "program": "dft", "known_error": "In our tests on 74 crystals, 83 quadrupole couplings of various elements lay typically 10% from the measured ones, and within 25% four times in five, though small ones can be far off."}, "notes": ["The gradients are for atoms at rest. Vzz is the tensor's principal value of largest size. A coupling is the size of eQVzz/h, for the isotope's tabulated quadrupole moment Q (Stone, IAEA, INDC(NDS)-0833, 2021). A site's number counts its element's sites in the structure's order.", "Spin–orbit coupling is left out, which can move the gradients at and beside Pb and Th. In our tests it moved some heavy elements' by next to nothing, and Bi's in Bi₂Se₃ by over half.", "We haven't compared a gradient at Pb and Th with measurement, so the known error doesn't cover it.", "The remaining notes are on the crystal's structure and ground state.", "Without spin–orbit coupling, the gap in r²SCAN+rVV10 of a halide of Tl or Pb is typically about 10% too narrow.", "With spin–orbit coupling a gap in r²SCAN+rVV10 is usually too narrow, so it needn't be nearer the real one than the gap without."], "caution": "Some of these results are doubtful; see the notes after them.", "structure": {"cell": {"a": 6.878, "b": 5.253, "c": 8.007, "beta": 120.6}, "sites": [["Pb", "2e", 0, 0.0164, 0.25], ["Th", "2f", 0.5, 0.4716, 0.25], ["F", "4g", 0.181, 0.3266, 0.6968], ["F", "4g", 0.2434, 0.1588, 0.0839], ["F", "4g", 0.3872, 0.2881, 0.4668]], "relaxed_in": "r²SCAN+rVV10", "starting_structure": "a guess, made by putting other elements into another crystal's structure, and relaxing or resizing it with learned potentials"}, "values": {"sites": {"Pb": {"Vzz_1e21_V_per_m2": -10.9, "asymmetry": 0.52}, "Th": {"Vzz_1e21_V_per_m2": -27.8, "asymmetry": 0.19, "Vzz_axis": "along a", "isotope": "229Th", "quadrupole_coupling_size_MHz": 2093, "highest_NQR_line_MHz": 624}, "F1": {"Vzz_1e21_V_per_m2": 5.49, "asymmetry": 0.17}, "F2": {"Vzz_1e21_V_per_m2": 3.62, "asymmetry": 0.86}, "F3": {"Vzz_1e21_V_per_m2": -2.83, "asymmetry": 0.81}}}, "ground_state": {"method": "r²SCAN+rVV10", "program": "dft", "energy_above_hull_meV_per_atom": 46, "magnetic_order": "none"}, "notes_on_the_results": {"notes": ["Where the asymmetry is near 1, Vzz's sign and axis say little.", "The remaining notes are on the crystal's structure and ground state.", "The crystal lies 46 meV per atom above another structure of this formula, one from our own calculations in space group Pc."]}, "run_times": {"this_property": ["r²SCAN+rVV10 single point with electric field gradients (16 atoms, 160 k-points): 19 s on 16 vCPUs (Intel Xeon)."]}}